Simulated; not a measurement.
{"formula": "MnB", "space_group": "Cmcm", "property": "dilute substitutional solute", "of": {"solute": "Si"}, "method": {"name": "r²SCAN supercell, relaxed in a fixed cell and corrected for its strain", "program": "dft", "known_error": "In pure non-magnetic metals, plain r²SCAN missed 22 measured heats of solution by 0.13 eV on average and up to 0.5, 32 changes of volume by 0.6 Å³ and up to 3.8, with transition metals' the worst, and 18 bindings with a vacancy by 0.07 eV and up to 0.2, and all three heats at saturation were 0.3 to 0.7 eV too high; no compound was checked; no magnet was checked in this functional."}, "notes": ["One atom of Si took the place of one of B or Mn in a ferromagnetic supercell of 96 atoms that repeats every 9.7 Å, and the atoms were relaxed in the fixed cell. Each of two unlike sites was calculated.", "The remaining notes are on the crystal's structure and ground state.", "r²SCAN can give a metal moments that are too large, or that the real one lacks, and can choose the wrong order."], "structure": {"cell": {"a": 2.972, "b": 7.625, "c": 2.945}, "sites": [["Mn", "4c", 0, 0.1441, 0.25], ["B", "4c", 0, 0.4316, 0.25]], "relaxed_in": "r²SCAN", "starting_structure": "a calculated one from the Materials Cloud three-dimensional crystals database, as copied in the data set Massive Atomic Diversity"}, "values": {"replaces": "B", "heat_of_solution_from_its_element_eV": 0.92, "chemical_potential_of_the_replaced_atom_for_that_heat_from_its_element_eV": -0.92, "replaces_at_saturation": "Mn", "heat_of_solution_at_saturation_eV": 1.58, "change_of_volume_Å3_per_solute_atom": 8.6}, "ground_state": {"method": "r²SCAN", "program": "dft", "energy_above_hull_meV_per_atom": 11, "magnetic_order": "ferromagnetic"}, "notes_on_the_results": {"notes": ["Its heat of solution on B is 0.92 eV, counted from Si (space group Fd-3m). That is for the growth of the host that favours the solute most, with a chemical potential, counted from the element at 0 K, of −0.92 eV for B, in equilibrium with elemental Mn. The heat would be 1.58 eV on Mn, in the growth that favours each. So those differences needn't be site preferences. The Si prefers the site of B to that of Mn by 1.48 eV where the host is grown poorest in B, and the site of Mn to that of B by 0.16 eV where it is poorest in Mn. At saturation the heat on Mn is 1.58 eV, with chemical potentials, counted from the elements at 0 K, of 0.00 eV for Si and −0.82 eV for Mn, in equilibrium with elemental Si and solid MnB₂ from the Materials Project. The higher the heat at saturation, the less dissolves.", "With the Si on B, relaxing moves the nearest atoms: 2 B by 0.13 Å outwards. The Si ends 0.10 Å off the site, and as nearest neighbours has 2 B at 1.99 Å and 7 Mn at 2.21 to 2.32 Å. By the cell's stress and the host's bulk modulus, each atom of Si would swell the crystal by 8.6 Å³, or 104% of a mean atom's volume. For the fixed cell's strain, 0.05 eV has been taken off its energy there. For a large misfit, larger cells changed the heats by up to 0.2 eV in our three tests, and may change them by more. The Si has next to no moment. It changes the crystal's net moment by −0.42 μB.", "On Mn the Si would change the volume by −0.4 Å³, and has 7 B at 2.18 to 2.28 Å and 4 Mn at 2.56 Å.", "No site between the atoms was calculated. Each cell was relaxed again after the Si had been pushed 0.3 Å off its place, so that no symmetry could hold it. That gained no more than 0.02 eV. A lower form may still have been missed. Zero-point motion and the entropy of vibrations are left out.", "The remaining notes are on the crystal's structure and ground state.", "The crystal lies 11 meV per atom above another structure of this formula, a measured one (COD 4003013) in space group Pnma."]}, "run_times": {"this_property": ["Choice of a supercell: 4 s on 16 vCPUs (AMD EPYC).", "r²SCAN single point (4 atoms, 4,608 k-points, spin-polarised): 39 s on 16 vCPUs (AMD EPYC).", "r²SCAN single point, 4 runs (spin-polarised): from 32 s (4 atoms, 4,608 k-points) to 5.7 min (96 atoms, 192 k-points) on 16 vCPUs (AMD EPYC), summing to 12 min.", "r²SCAN relaxation in a fixed cell, 6 runs (96 atoms, 3×3×3 k-mesh, spin-polarised): from 83 s to 5.2 min (both of those: 5 steps) on 16 vCPUs (AMD EPYC), summing to 16 min.", "Together these used 7.8 vCPU-hours.", "Its runs, timed or not, include those on the perfect crystal, but not any shared ones behind its elements' energies and its competing phases."]}}